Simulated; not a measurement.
{"formula": "Rh6Al5Si", "space_group": "Immm", "property": "orbital make-up of the electronic states", "method": {"name": "r²SCAN, with Löwdin's projections of the states", "program": "our DFT code", "known_error": "In our tests on 61 crystals, our DFT code and VASP agreed within 0.05 eV on a centre and 1 point on a share nine times in ten, but another choice of orbitals often changes a share by 10 to 60% of itself, and typically moves a centre by 0.1 eV, or by 0.3 for an early metal's d and 0.7 for a metal's p."}, "notes": ["Our DFT code projects the states on free atoms' orbitals, made orthogonal by Löwdin's method, and our own script averages over energy, so counts and shares are approximate.", "A shell's centre is the mean energy of the middle 80% of its filled states, over all its element's atoms, and its marks are the means around their 10% and 90% points. Its count includes its share of the bonds, so a formally empty shell has one too.", "Energies are from the Fermi level, and states are counted down to −12 eV, or −17 for Al 3p and Si 3p. A shell may have gaps between its marks, so its centre is a mean and needn't be a level. Weight in a distant band can pull a mark far out, and the centre too.", "Densities of states are of both spins, and are converged to about 5%, except beside narrow peaks and in dips. Those at the Fermi level are averaged over about 0.1 eV, so beside a steep edge they take in its tail.", "The rest of the states lies in shells that aren't named, such as most elements' outer s, or in no orbital, as between the atoms. Most metals' empty p shells aren't projected on, so their neighbours' counts and shares take in part of that weight."], "values": {"filled_shells": {"Rh 4d": {"electrons_per_atom": 8.5, "centre_eV": -3.61, "lower_mark_eV": -6.2, "upper_mark_eV": -1.8}, "Al 3p": {"electrons_per_atom": 2.0, "centre_eV": -4.94, "lower_mark_eV": -8.6, "upper_mark_eV": -1.8}, "Si 3p": {"electrons_per_atom": 2.6, "centre_eV": -5.45, "lower_mark_eV": -8.1, "upper_mark_eV": -2.0}}, "states_at_the_fermi_level_per_eV_per_atom": 0.33, "mean_states_per_eV_per_atom_in_ranges_from_the_fermi_level": {"−1.5 to 0 eV": 0.23, "−0.3 to 0 eV": 0.35, "0 to 0.3 eV": 0.34, "0 to 1.5 eV": 0.4}, "shares_at_the_fermi_level_percent": {"Rh 4d": 64, "Al 3p": 21, "Si 3p": 5, "the rest": 10}, "states_at_the_fermi_level_per_eV_per_atom_of_its_element": {"Rh 4d": 0.43, "Al 3p": 0.17, "Si 3p": 0.2}}, "structure": {"cell": {"a": 4.127, "b": 6.17, "c": 12.373}, "sites": [["Rh", "4g", 0, 0.2603, 0], ["Rh", "8l", 0, 0.2448, 0.3362], ["Al", "2b", 0, 0.5, 0.5], ["Al", "4i", 0, 0, 0.1648], ["Al", "4j", 0.5, 0, 0.3292], ["Si", "2c", 0.5, 0.5, 0]], "relaxed_in": "r²SCAN", "starting_structure": "a calculated one from the Alexandria database"}, "ground_state": {"method": "r²SCAN", "program": "our DFT code", "energy_above_hull_meV_per_atom": 45, "magnetic_order": "none"}, "notes_on_the_results": {"notes": ["Within 1.5 eV of the Fermi level the density of states, per eV and atom and averaged over about 0.1 eV, is highest (0.62) at +0.55 eV. It stays above half of that from −0.33 to +1.18 eV. Within 1.5 eV of the Fermi level it is lowest (0.15) at −0.75 eV."]}, "run_times": {"this_property": ["Our DFT code, r²SCAN single point with density of states (12 atoms, 9×9×9 k-mesh, 17×17×17 k-mesh for the density of states): 42 s on 16 vCPUs (AMD EPYC)."]}}